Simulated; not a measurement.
{"formula": "Ce2PdCuSb4", "space_group": "P-4m2", "property": "plasma frequency and Fermi velocity", "method": {"name": "r²SCAN+rVV10", "program": "The DFT code and BoltzTraP2 26.3.1", "known_error": "In our tests on 28 metals, its plasma frequencies missed the measured ones by 13% in the median and were mostly too high, most of all in the magnets Fe and FeSn, at 1.7 and 2.6 times the measured."}, "notes": ["BoltzTraP2 interpolated the bands from 1694 irreducible k-points. The sums over the Fermi surface are at 300 K, without spin–orbit coupling, averaged over magnetic domains. The plasma frequency is Drude's, unscreened. All electrons are taken to have one mean free path λ, which isn't calculated. Correlations that make electrons heavier are left out.", "These are the figures of the magnetic order that is given, and can change much with that order.", "Where Ce's 4f states lie at the Fermi level, their correlation can make the real velocity and plasma frequency far lower.", "The remaining notes are on the crystal's structure and ground state.", "r²SCAN leaves the 4f electron of trivalent Ce at the Fermi level, which can make an insulator a metal. A partly filled 4f shell has several states in r²SCAN, and a calculation can end in one that is up to 0.1 eV per atom above the lowest.", "r²SCAN+rVV10 can give a metal moments that are too large, or that the real one lacks, and can choose the wrong order."], "values": {"plasma_frequency_eV": 3.18, "rms_fermi_velocity_1e5_m_per_s": 3.64, "resistivity_times_mean_free_path_1e-16_ohm_m2": 20.1, "lowest_plasma_frequency_eV": 1.85, "highest_plasma_frequency_eV": 3.67, "resistivity_times_mean_free_path_along_best_axis_1e-16_ohm_m2": 15.8, "resistivity_times_mean_free_path_along_worst_axis_1e-16_ohm_m2": 44.3}, "structure": {"cell": {"a": 4.376, "c": 10.022}, "sites": [["Ce", "2g", 0, 0.5, 0.2482], ["Pd", "1a", 0, 0, 0], ["Cu", "1b", 0.5, 0.5, 0], ["Sb", "1c", 0.5, 0.5, 0.5], ["Sb", "1d", 0, 0, 0.5], ["Sb", "2g", 0, 0.5, 0.8456]], "relaxed_in": "r²SCAN+rVV10", "starting_structure": "a calculated one from the Open Quantum Materials Database"}, "ground_state": {"method": "r²SCAN+rVV10", "program": "dft", "energy_above_hull_meV_per_atom": 0, "magnetic_order": "antiferromagnetic"}, "notes_on_the_results": {"notes": ["The plasma frequency is 3.67 eV in the ab plane and 1.85 along c, with a root mean square of 3.18. On their own k-mesh, these sums have 0.70 states per eV and atom at the Fermi level.", "The resistivity times λ is 15.8 × 10⁻¹⁶ Ω m² in the ab plane and 44.3 along c, with a harmonic mean of 20.1."]}, "run_times": {"this_property": ["r²SCAN+rVV10 single point with band energies, 13 runs (16 atoms, 240 k-points, spin-polarised): from 1.7 min (bands at 50 k-points) to 13 min (bands at 320 k-points) on 16 vCPUs, summing to 76 min.", "BoltzTraP2, band interpolation and Boltzmann transport, 5 runs (16 atoms): from 4 s (18 bands, 50 irreducible k-points) to 18 s (18 bands, 1,694 irreducible k-points) on 4 vCPUs (AMD EPYC), summing to 38 s.", "Together these used 20 vCPU-hours."]}}